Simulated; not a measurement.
{"series": "CF* → C* + F* on Ru(0001)", "what_changes": "the layer that covers the face", "about": "These values are gathered from the members' own records, and the series may have further members that aren't given here. A pair of members is compared in the methods that have both. The methods disagree on it if two put it in opposite orders, each by more than any stated margin, and it's otherwise too close to tell if one is within that margin. Signs are counted likewise. A percentage is null where the mean size is within the margin. Agreement between methods doesn't show that they're right.", "quantities": [{"quantity": "the top above the reactants, in eV", "methods_and_checks": ["Plane-wave PAW DFT. rev-vdW-DF2 made the structures and vibrations, from starts that learned potentials proposed, and r²SCAN+rVV10, optB88-vdW and RPBE are single points on those structures. optB88-vdW is close kin to rev-vdW-DF2, so their agreement shows little. RPBE has no dispersion, so it binds large fragments too weakly, to the slab and to each other. A star marks what is adsorbed. Energies are electronic, with no zero-point energy unless they say so. PET-MAD ran with D3 dispersion. A covered cell keeps its whole layer, and no barrier to getting through that is counted. Against 15 barriers of small molecules on Ru, Rh, Ir and NiAl, derived from measurements (three are those of functionals that match molecular beams, one of them RPBE), the mean absolute error was 0.41 eV (46% of the mean size) in rev-vdW-DF2, 0.50 (55%) in r²SCAN+rVV10, 0.35 (39%) in optB88-vdW and 0.16 (18%) in RPBE. On average rev-vdW-DF2 put the 7 from the gas 0.56 eV (77%) too low, the 5 splittings on the surface 0.29 eV (31%) too low and the 3 recombinations 0.28 eV (22%) too high. In rev-vdW-DF2, 29 differences between them of over 0.2 eV (0.87 on average) were 58% off, and 86% had the right sign. So rev-vdW-DF2 missed our pass mark (0.2 eV and 25%, with differences under 50% off and 85% right in sign). RPBE met it. Trends between faces are barely tested. No measured case had a halogen, a precursor or a large ligand, or was on Mo or a silicide. That check is of clean faces. Among spectators only two values were checked, water's binding among O on Ru and CO's barrier to burning among O on Rh (with 0.44 of a layer, against the measured 0.5), and the mean absolute error was 0.18 eV (20% of the mean size) in rev-vdW-DF2, 0.33 (37%) in r²SCAN+rVV10, 0.18 (21%) in optB88-vdW and 0.27 (30%) in RPBE. These are too few for a pass."], "members": [{"member": "none", "rev-vdW-DF2": 0.97, "r²SCAN+rVV10": 0.96, "optB88-vdW": 0.95, "RPBE": 1.04}, {"member": "C*, 4 in the cell, or 3.9 a nm²", "note": "Its own record lists doubts. ", "rev-vdW-DF2": 1.34, "r²SCAN+rVV10": 1.35, "optB88-vdW": 1.31, "RPBE": 1.48}, {"member": "CN*, 4 in the cell, or 3.9 a nm²", "rev-vdW-DF2": 1.19, "r²SCAN+rVV10": 1.17, "optB88-vdW": 1.15, "RPBE": 1.34}, {"member": "O*, 4 in the cell, or 3.9 a nm²", "rev-vdW-DF2": 1.15, "r²SCAN+rVV10": 1.15, "optB88-vdW": 1.13, "RPBE": 1.22}, {"member": "I*, 6 in the cell, or 5.9 a nm²", "rev-vdW-DF2": 1.1, "r²SCAN+rVV10": 1.11, "optB88-vdW": 1.08, "RPBE": 1.2}, {"member": "N*, 6 in the cell, or 5.9 a nm²", "rev-vdW-DF2": 1.55, "r²SCAN+rVV10": 1.56, "optB88-vdW": 1.51, "RPBE": 1.68}], "agreement": {"margin": 0.05, "all methods but RPBE": {"on_each_member's_sign": {"agree": 6, "disagree": 0}, "on_each_pair's_order": {"agree": 13, "disagree": 0, "too_close_to_tell": 2}}, "all methods": {"on_each_member's_sign": {"agree": 6, "disagree": 0}, "on_each_pair's_order": {"agree": 13, "disagree": 0, "too_close_to_tell": 2}}, "r²SCAN+rVV10 against rev-vdW-DF2": {"on_each_member's_sign": {"agree": 6, "disagree": 0}, "on_each_pair's_order": {"agree": 13, "disagree": 0, "too_close_to_tell": 2}, "mean_difference": 0.0, "mean_absolute_difference_as_percent_of_the_mean_size": 0.8, "mean_absolute_difference_in_changes_between_members_as_percent_of_their_mean_size": 6.0}, "optB88-vdW against rev-vdW-DF2": {"on_each_member's_sign": {"agree": 6, "disagree": 0}, "on_each_pair's_order": {"agree": 13, "disagree": 0, "too_close_to_tell": 2}, "mean_difference": -0.0283, "mean_absolute_difference_as_percent_of_the_mean_size": 2.3, "mean_absolute_difference_in_changes_between_members_as_percent_of_their_mean_size": 4.6}, "RPBE against rev-vdW-DF2": {"on_each_member's_sign": {"agree": 6, "disagree": 0}, "on_each_pair's_order": {"agree": 13, "disagree": 0, "too_close_to_tell": 2}, "mean_difference": 0.11, "mean_absolute_difference_as_percent_of_the_mean_size": 9.0, "mean_absolute_difference_in_changes_between_members_as_percent_of_their_mean_size": 17.5}}}]}